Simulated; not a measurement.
{"formula": "BaMnO3", "space_group": "P6_3/mmc", "property": "lattice thermal conductivity", "of": {"temperature_K": 600}, "method": {"name": "the phonons' Boltzmann equation with three-phonon, four-phonon and isotope scattering but none by spins, and wave-like tunnelling between branches, on forces from r²SCAN+U", "program": "The DFT code, phono3py 4.13 and FourPhonon 1.3, with our own scripts for the force constants", "known_error": "In our test of r²SCAN near 300 K on 44 crystals that are bonded in three dimensions, it lay typically 13% above single crystals' measured values and 50% above polycrystals', and one in ten was off by a factor of 2. None of those was a metal or a magnet, or held hydrogen."}, "notes": ["The conductivity is a mean over directions, for the perfect lattice as it is at 0 K, whether or not that survives to this temperature.", "The force constants were fitted to the forces in 36 randomly displaced supercells, with Born charges found by perturbation theory with PBEsol+U, on the crystal as relaxed in that, with a U of 3.9 eV on Mn.", "The forces are those of the antiferromagnetic state that was calculated, at 0 K. Heat that the spins carry is left out, and so is their scattering of phonons. That scattering would lower the lattice's part, above all where the spins are disordered. In our test at 300 K, MnF₂, MnO and MnTe, and NiO and Fe₂O₃ with a U, came out at 0.7 to 1.4 times their measured conductivities, but Cr₂O₃ at 3.4 times.", "The strongest bonds set the cubic forces' share, which says little of a loosely held atom.", "The carriers' medians are weighted by the heat that each mode carries, and that of the free path needn't be the product of the other two. These medians follow whichever modes still carry the heat, so more scattering can raise them.", "Branches are counted from the lowest at each wavevector.", "The phonons' mesh has 147 wavevectors, and a listed mode's share of the heat is that of all its equivalent wavevectors together. The modes nearest Γ also stand for the longer waves that the mesh misses, so their shares, and those of the lowest frequencies, depend on the mesh. The four-phonon rates are sampled at random, so the lifetime and share of a mode that is scattered mostly that way can be far off.", "Tunnelling between branches is in the conductivity, and is left out of the shares of the heat and of the medians.", "An element's sites are numbered in the order in which the structure lists them.", "The heat capacity and the diffusivity too are the vibrations' alone.", "Wavevectors q are in the reciprocal axes of the conventional cell.", "The remaining notes are on the crystal's structure and ground state.", "In our tests on oxides, the gap in r²SCAN with a U missed measured ones by 0.5 eV on average, and was about as often too wide as too narrow.", "r²SCAN+U can choose the wrong magnetic order, or give one to a crystal that really has none."], "structure": {"cell": {"a": 5.682, "c": 18.809}, "sites": [["Ba", "2a", 0, 0, 0], ["Ba", "2b", 0, 0, 0.25], ["Ba", "4f", "1/3", "2/3", 0.1278], ["Mn", "4f", "1/3", "2/3", 0.5531], ["Mn", "4f", "1/3", "2/3", 0.6849], ["O", "6g", 0.5, 0, 0], ["O", "6h", 0.5178, 0.0356, 0.25], ["O", "12k", 0.1866, 0.3732, 0.6205]], "relaxed_in": "r²SCAN+U (U = 1.7 eV on Mn)", "starting_structure": "a measured one from the Crystallography Open Database"}, "values": {"conductivity_W_per_m_K": 2.3, "conductivity_by_axis_W_per_m_K": {"a": 2.0, "b": 2.0, "c": 3.0}, "isotopically_pure_conductivity_W_per_m_K": 2.3, "conductivity_in_100_nm_grains_W_per_m_K": 2.1, "conductivity_by_axis_within_one_100_nm_grain_W_per_m_K": {"a": 1.7, "b": 1.7, "c": 2.7}, "frequency_below_which_heat_is_carried_in_100_nm_grains_cm-1": {"50%": 84, "90%": 375}, "percent_of_heat_by_the_lowest_three_branches_in_100_nm_grains": 24, "lattice_thermal_diffusivity_mm2_per_s": 0.79, "isochoric_heat_capacity_MJ_per_m3_K": 2.94, "heat_carriers": {"median_free_path_nm": 8.0, "median_speed_km_per_s": 2.6, "median_lifetime_ps": 3.4, "percent_of_heat_capacity_that_carries_half_the_heat": 1.0}, "frequency_below_which_heat_is_carried_cm-1": {"50%": 65, "90%": 360}, "percent_of_heat_by_frequency_cm-1": {"0 to 50": 29, "50 to 100": 35, "100 to 150": 9, "150 to 200": 4, "200 to 250": 6, "250 to 300": 4, "300 to 350": 2, "350 to 400": 3, "400 to 450": 2, "over 450": 5}, "percent_of_heat_by_branch": {"1": 10, "2": 14, "3": 5, "4": 3, "5": 8, "6": 11, "7 to 120": 50}, "modes_that_carry_the_most_heat": [{"branch": 6, "at": "q = (1/7, 0, 0)", "equivalent_wavevectors": 6, "frequency_cm-1": 55, "speed_km_per_s": 5.3, "lifetime_ps": 7.5, "percent_of_heat": 8.5}, {"branch": 2, "at": "q = (1/7, 0, 0)", "equivalent_wavevectors": 6, "frequency_cm-1": 31, "speed_km_per_s": 3.1, "lifetime_ps": 18, "percent_of_heat": 6.8}, {"branch": 1, "at": "q = (1/7, 0, 1/3)", "equivalent_wavevectors": 12, "frequency_cm-1": 34, "speed_km_per_s": 3.0, "lifetime_ps": 11, "percent_of_heat": 6.1}, {"branch": 2, "at": "q = (1/7, 0, 1/3)", "equivalent_wavevectors": 12, "frequency_cm-1": 36, "speed_km_per_s": 2.9, "lifetime_ps": 11, "percent_of_heat": 6.0}, {"branch": 5, "at": "q = (0, 0, 1/3)", "equivalent_wavevectors": 2, "frequency_cm-1": 37, "speed_km_per_s": 5.2, "lifetime_ps": 20, "percent_of_heat": 4.3}, {"branch": 7, "at": "q = (1/7, 0, 1/3)", "equivalent_wavevectors": 12, "frequency_cm-1": 61, "speed_km_per_s": 2.9, "lifetime_ps": 3.9, "percent_of_heat": 2.1}, {"branch": 13, "at": "q = (1/7, 1/7, 1/3)", "equivalent_wavevectors": 12, "frequency_cm-1": 91, "speed_km_per_s": 3.8, "lifetime_ps": 2.8, "percent_of_heat": 2.1}, {"branch": 3, "at": "q = (1/7, 1/7, 1/3)", "equivalent_wavevectors": 12, "frequency_cm-1": 55, "speed_km_per_s": 2.7, "lifetime_ps": 5.1, "percent_of_heat": 1.8}], "heat_capacity_weighted_anharmonic_linewidth_percent_of_frequency": 3.3, "cubic_forces_at_classical_thermal_displacements_percent_of_harmonic": 20, "four_phonon_percent_of_heat_carrying_phonons_scattering": 15, "tunnelling_percent_of_conductivity": 27}, "ground_state": {"method": "r²SCAN+U", "program": "dft", "energy_above_hull_meV_per_atom": 0, "magnetic_order": "antiferromagnetic"}, "notes_on_the_results": {"notes": ["The conductivity would be 15% higher without four-phonon scattering, and unchanged in the relaxation-time approximation.", "Our own correction for the longest sound waves, which phono3py's mesh samples poorly, gives 11% of the conductivity.", "The grains' walls are taken to scatter every phonon. The conductivity in grains includes 0.64 W/(m K) of tunnelling, which was calculated again with the walls' scattering added to the modes' widths. The values by axis within one grain include tunnelling.", "Tunnelling isn't calculated again for the mean values without four-phonon scattering and with one isotope of each element, but is held at 0.64 W/(m K).", "By the fitted force constants, the lowest optical mode at Γ is 32 cm⁻¹, moving the atoms mostly perpendicular to c, with 52% of its kinetic energy on Ba (29% on Ba1 and 23% on Ba3), 25% on O (14% on O1 and 10% on O3) and 23% on Mn (20% on Mn1); and the lowest mode of the waves that double the cell, at A, is 20 cm⁻¹, moving the atoms mostly perpendicular to c, with 57% of its kinetic energy on Ba (28% on Ba3 and 18% on Ba1), 22% on Mn (14% on Mn1) and 21% on O. Under 40 cm⁻¹ the fit can be off by tens of cm⁻¹, and can hide a weak instability. A mode can be low because its atoms are heavy, so these shares needn't show which atom is held most loosely.", "A separate calculation of its harmonic spectrum, by frozen waves, found no imaginary mode at its own wavevectors."]}, "run_times": {"this_property": ["Drawing of randomly displaced supercells: 4 s on 4 vCPUs (AMD EPYC).", "r²SCAN+U single point, 40 runs (spin-polarised): from 29 s (120 atoms, 3 k-points) to 2.4 min (200 atoms, 4 k-points) on 16 vCPUs (AMD EPYC), summing to 56 min.", "PBEsol+U single point (40 atoms, 32 k-points, spin-polarised): 33 s on 4 vCPUs (AMD EPYC).", "PBEsol+U single point (40 atoms, 98 k-points, spin-polarised): 28 s on 16 vCPUs (AMD EPYC).", "PBEsol+U relaxation (40 atoms, 32 k-points, spin-polarised, 6 steps): 21 s on 16 vCPUs (AMD EPYC).", "PBEsol+U single point with band energies, 2 runs (40 atoms, 98 k-points, spin-polarised): 35 s (bands at 12 k-points) and 45 s (bands at 39 k-points) on 16 vCPUs (AMD EPYC).", "PBEsol+U DFPT permittivity and Born charges with their ground state (40 atoms, 50 k-points, further k-points of its own for the field's response, spin-polarised): 1.7 min on 16 vCPUs (AMD EPYC).", "phono3py and FourPhonon, phonon Boltzmann transport with three-phonon scattering and randomly sampled four-phonon processes, after a fit of force constants to given forces (40 atoms, 147 three-phonon q-points): 8.7 min on 16 vCPUs (AMD EPYC).", "Together these used 18 vCPU-hours."]}}